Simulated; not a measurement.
{"formula": "Ca4Au3Si", "space_group": "Pmm2", "property": "Mössbauer parameters", "of": {"nucleus": "197Au"}, "method": {"name": "r²SCAN", "program": "dft", "known_error": "Those of linear gold(I) were 11 to 38% too small, and those of square-planar gold(III) up to 1.9 mm/s off, most of all where the measured one is near zero."}, "notes": ["Spin–orbit coupling is left out, which can move the gradients at and beside Au. In our tests it moved some heavy elements' by next to nothing, and Bi's in Bi₂Se₃ by over half.", "The line was fitted to shifts from −1.47 to +2.45 mm/s, so one outside that range may be further off."], "structure": {"cell": {"a": 4.046, "b": 4.474, "c": 11.037}, "sites": [["Ca", "1a", 0, 0, 0], ["Ca", "1b", 0, 0.5, 0.2792], ["Ca", "1c", 0.5, 0, 0.4933], ["Ca", "1d", 0.5, 0.5, 0.7848], ["Au", "1a", 0, 0, 0.7203], ["Au", "1b", 0, 0.5, 0.5601], ["Au", "1c", 0.5, 0, 0.2046], ["Si", "1d", 0.5, 0.5, 0.0698]], "relaxed_in": "r²SCAN", "starting_structure": "a calculated one from the Alexandria database"}, "values": {"sites": {"Au1": {"isomer_shift_mm_per_s": null, "quadrupole_splitting_mm_per_s": 1.63, "Vzz_1e21_V_per_m2": 14.5, "asymmetry": 0.61, "Vzz_axis": "along a"}, "Au2": {"isomer_shift_mm_per_s": null, "quadrupole_splitting_mm_per_s": 1.54, "Vzz_1e21_V_per_m2": 14.3, "asymmetry": 0.29, "Vzz_axis": "along a"}, "Au3": {"isomer_shift_mm_per_s": null, "quadrupole_splitting_mm_per_s": 4.08, "Vzz_1e21_V_per_m2": 35.7, "asymmetry": 0.69, "Vzz_axis": "along a"}}}, "ground_state": {"method": "r²SCAN", "program": "dft", "energy_above_hull_meV_per_atom": 58, "magnetic_order": "none"}, "notes_on_the_results": {"notes": ["The parameters are for atoms at rest. Velocities are for the γ ray of 77.3 keV. The splitting has the sign of eQVzz, for the ground level's tabulated quadrupole moment Q of +547 mb (Stone, IAEA, INDC(NDS)-0833, 2021). A site's number counts its element's sites in the structure's order.", "At Au1 the isomer shift comes out as +6.57 mm/s.", "At Au2 the isomer shift comes out as +6.66 mm/s.", "At Au3 the isomer shift comes out as +5.40 mm/s.", "By Löwdin's projections in the DFT code, Au1's d orbitals hold 9.72 electrons, and dxy + dx²−y² − (dxz + dyz)/2 − dz² is −0.01, with z along the axis of Vzz; Au2's d orbitals hold 9.72 electrons, and dxy + dx²−y² − (dxz + dyz)/2 − dz² is −0.01, with z along the axis of Vzz; Au3's d orbitals hold 9.63 electrons, and dxy + dx²−y² − (dxz + dyz)/2 − dz² is −0.03, with z along the axis of Vzz. These counts move charge from anions to cations, so they compare only between sites with like neighbours, and to about 0.03 electron. A positive imbalance makes Vzz more positive, but uneven p orbitals, which aren't counted, often outweigh it.", "The isomer shift is against a source in Pt, from the density at the nucleus by a straight line that is fitted to the measured shifts of 12 sites. It misses those by nearly a fifth of their range, so the shift isn't given as a value."]}, "run_times": {"this_property": ["r²SCAN single point with electric field gradients (8 atoms, 1,950 k-points): 6.3 min on 4 vCPUs (Intel Xeon).", "r²SCAN single point with electric field gradients on a coarser k-mesh as a check (8 atoms, 880 k-points): 79 s on 4 vCPUs (Intel Xeon).", "r²SCAN single point (8 atoms, 432 k-points): 45 s on 4 vCPUs (AMD EPYC).", "Together these used 33 vCPU-minutes."]}}